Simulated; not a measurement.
{"formula": "HoPO4", "space_group": "I4_1/amd", "property": "the elastic constants, and the bulk, shear and Young's moduli", "method": {"name": "small strains, starting from the crystal as relaxed in vdW-DF3-opt2", "program": "VASP 6.6.1", "run_in": "vdW-DF3-opt2", "as_run": ["VASP strained the relaxed crystal, in vdW-DF3-opt2."], "in_general": "The cell is strained slightly along each independent direction, its atoms are relaxed, and the elastic constants are read from the stresses, in the ground state's own method and magnetic order. The moduli are Hill's means for a dense polycrystal at 0 K. They say how a perfect crystal gives at first, and nothing of when it yields or breaks. Our DFT code, VASP or ABINIT gives the forces and stresses, and our own scripts fit the constants to them. Outside our DFT code they also relax the atoms, and they correct VASP's stress for its cutoff.", "caveats": ["Our PAW files hold the 4f electrons of Ho in the core, as those of a trivalent ion, so its 4f moments and levels are left out unless a method treats that shell by name."]}, "notes": ["VASP strained the relaxed crystal, in vdW-DF3-opt2."], "caution": "Some of these results are doubtful; see the notes after them.", "values": {"bulk_modulus_in_GPa": 155, "shear_modulus_in_GPa": 67, "Young's_modulus_in_GPa": 176}, "structure": {"origin_choice": 2, "cell": {"a": 6.866, "c": 6.018}, "sites": [["Ho", "4a", 0, 0.75, 0.125], ["P", "4b", 0, 0.25, 0.375], ["O", "16h", 0, 0.0738, 0.2138]], "relaxed_in": "vdW-DF3-opt2", "starting_structure": "a measured one from the Crystallography Open Database"}, "notes_on_the_results": {"notes": ["Elastic constants in GPa (atoms relaxed under strains of about 1%, x along a and y in the plane of a and b): C₁₁ = 294, C₁₂ = 32.0, C₁₃ = 101, C₃₃ = 374, C₄₄ = 77.5, C₆₆ = 18.2.", "A polycrystal, by Hill's mean: bulk modulus 155 GPa, shear modulus 67.1 GPa, Young's modulus 176 GPa, Poisson's ratio 0.31. The crystal is so anisotropic that the mean is only a rough guide, since Reuss's and Voigt's bounds put the shear modulus between 51.1 and 83.2 GPa."]}, "run_times": {"this_calculation": ["The learned potential PET-OMat, finite-difference Hessian to precondition DFT's relaxation, 4 runs (12 atoms): 6 to 8 s each on 4 vCPUs (AMD EPYC), summing to 28 s.", "VASP, vdW-DF3-opt2 relaxation in a fixed cell for the elastic constants, 4 runs (12 atoms, 5×5×5 k-mesh): from 75 s (2 steps) to 3.8 min (3 steps) on 16 vCPUs (AMD EPYC), summing to 12 min.", "Together these used 3.1 vCPU-hours."]}}